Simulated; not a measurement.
{"material": "C2/m NbAs₂(001) on C2/m Ni₃Sn₄(20-1)", "family": "joints between two conductors", "design": {"substrate": "Ni3Sn4", "film": "NbAs2", "fit": 1}, "method": "One abrupt interface between two stoichiometric slabs in vacuum, at 0 K, with the film strained to the substrate. Indices are on the axes of each space group's standard setting. Each crystal was relaxed beforehand in r²SCAN+rVV10 in VASP. The learned potential PET-MAD ranked its faces and endings, and with D3 chose the arrangement, and but for magnetic metals and some other magnets set the film's thinning and inner displacements and each slab's far face, which DFT holds as they are. r²SCAN+rVV10 in our DFT code (PAW, 480 eV, dipole correction) relaxed up to 6 Å on each side of the interface, and the same atoms of each slab alone, for up to three pairs of endings. The values are those of the pair with the highest work of separation less the cost of its two cuts, which is the potential's less what the bare slabs gain in DFT.", "check_against_measurements": {"summary": "The works were compared with published values for 30 pairs. The 6 pairs of solid elements, whose values rest on estimated surface energies, were 0.27 J/m² off (root mean square), but the 24 of a metal on a carbide, nitride or boride, mostly measured as liquid drops and then raised by 28% (the median by which the solid metals' calculated surface energies exceed their liquids' measured surface tensions), were 1.3 J/m² too high on average, and their differences hardly beat predicting none (1.15 against 1.26 J/m²). The work functions of 41 faces, nearly all of elements, were 0.31 eV off, and 0.11 eV too low on average. Works between other compounds, and the distance, are unchecked. About a fifth of the library was added after this comparison: most of its magnets, ordered alloys and semimetals, every crystal of over 24 atoms, and those with Pr, Nd or a noble gas.", "properties": {"work of separation": {"bar": "missed, with an error in a change of 1.18 J/m², against a bar of 0.45 and 1.44 for predicting no change", "least_change_taken_as_resolved": "1.45 J/m²"}, "contact potential": {"bar": "missed, with an error in a change of 0.41 eV, against a bar of 0.30 and 0.82 for predicting no change", "least_change_taken_as_resolved": "0.45 eV"}}}, "warnings": ["Nothing tests how far the two crystals would react in time, or whether this interface could be grown. Other faces, endings or oxygen contents can give very different values."], "caution": "Some of these results are doubtful; see the notes after them.", "substrate": {"formula": "Ni3Sn4", "space_group": "C2/m", "lattice_lengths_A": [12.135, 4.041, 5.201], "face": "(20-1)", "cells_in_the_ending": 1, "outer_planes_before_relaxing": "Sn, Ni at 0.3 Å, Ni at 0.7 Å, Ni at 1.2 Å", "on_the_relaxed_bare_face": "each element's outermost atom lies at a depth of 0.0 Å for Sn and 0.5 Å for Ni", "bare_work_function_eV": 4.45}, "film": {"formula": "NbAs2", "space_group": "C2/m", "lattice_lengths_A": [9.362, 3.405, 7.82], "face": "(001)", "cells_in_the_ending": 1, "outer_planes_before_relaxing": "Nb, As at 0.6 Å, As at 2.1 Å, Nb at 2.7 Å", "on_the_relaxed_bare_face": "each element's outermost atom lies at a depth of 0.0 Å for As and 0.4 Å for Nb", "note": "The lattice lengths are the unstrained crystal's, and the bare levels the strained film's.", "bare_work_function_eV": 4.02}, "fit": "7 cells of NbAs₂(001) on 4 of Ni₃Sn₄(20-1), with [1-30] along [1-12], in 111.2 Å² and 168 atoms; the film is strained by +4.2% and −4.3% in the plane and +0.1% along its normal", "values": {"work_of_separation_J_per_m2": 2.27, "shortest_distance_across_A": 2.38, "contact_potential_eV": -0.43}, "standard_errors": {}, "definitions": {"work_of_separation_J_per_m2": "The energy to part the interface into two relaxed slabs, with the film still strained.", "shortest_distance_across_A": "The shortest distance between an atom of the substrate and one of the film.", "contact_potential_eV": "The film's work function less the substrate's, on the bare faces that join."}, "search": ["the learned potential PET-MAD, with D3's dispersion, relaxed 126 placings of 9 pairs of endings, and has a work of separation of 2.40 J/m² for this one", "Ni₃Sn₄ ends, before relaxing and in one cell of its face, in Sn, Ni at 0.3 Å, Ni at 0.7 Å, Ni at 1.2 Å", "NbAs₂ ends, before relaxing and in one cell of its face, in Nb, As at 0.6 Å, As at 2.1 Å, Nb at 2.7 Å"], "other_endings": ["in the same DFT with NbAs₂ ending in As, Nb at 1.9 Å, As at 2.5 Å, which ranks 0.34 J/m² behind: contact potential +0.68 eV and work of separation 2.10 J/m², with a bare work function of 5.13 eV for NbAs₂ and As–Ni nearest across (its joined cell's furthest atom, of As, moved 2.33 Å; less sure, for a rearranged joined cell, a rearranged bare slab and the start of a reaction or of mixing)", "in the same DFT with Ni₃Sn₄ ending in Sn, Sn at 1.3 Å, Ni at 1.7 Å, Ni at 2.1 Å (the cut goes through a plane of Sn₂, and leaves it partly filled, with Sn) and NbAs₂ ending in As, Nb at 1.9 Å, As at 2.5 Å, which ranks 0.56 J/m² behind: contact potential +0.71 eV and work of separation 1.90 J/m², with a bare work function of 4.42 eV for Ni₃Sn₄, a bare work function of 5.13 eV for NbAs₂ and As–Ni nearest across (its joined cell's furthest atom, of Sn, moved 2.30 Å; less sure, for a rearranged joined cell and a rearranged bare slab)"], "bonding": "shortest distance across 2.38 Å (As–Ni, the film's atom first); contacts within 1.17 times their covalent radii and 0.7 Å of both atoms' shortest: As–Ni 3.6 per nm² at 2.38–2.77 Å, Nb–Ni 11.7 per nm² at 2.45–3.16 Å, Nb–Sn 7.2 per nm² at 2.67–3.31 Å, As–Sn 2.7 per nm² at 2.76–3.01 Å", "structure": {"cell_A": [[-2.02, 6.879, 0.0], [-14.142, -6.879, 0.0], [0.0, 0.0, 40.32]], "symbols": "Sn Sn Sn Ni Ni Ni Sn Sn Sn Sn Ni Ni Ni Sn Sn Sn Sn Ni Ni Ni Sn Sn Sn Sn Ni Ni Ni Sn Sn Sn Sn Ni Ni Ni Sn Sn Sn Sn Ni Ni Ni Sn Sn Sn Sn Ni Ni Ni Sn Sn Sn Sn Ni Ni Ni Sn Sn Sn Sn Ni Ni Ni Sn Sn Sn Sn Ni Ni Ni Sn Sn Sn Sn Ni Ni Ni Sn Sn Sn Sn Ni Ni Ni Sn As As Nb As As Nb As As Nb As As Nb As As Nb As As Nb As As Nb As As Nb As As Nb As As Nb As As Nb As As Nb As As Nb As As Nb As As Nb As As Nb As As Nb As As Nb As As Nb As As Nb As As Nb As As Nb As As Nb As As Nb As As Nb As As Nb As As Nb As As Nb", "substrate_atoms": 84, "positions_from_the_learned_potential_A": [[-10.11, 2.36, 7.43], [-6.06, -2.14, 7.65], [-8.08, -0.07, 9.0], [-8.08, -2.72, 9.41], [-10.1, 1.39, 9.77], [-6.06, -1.28, 10.26], [-8.08, 2.89, 10.4], [-8.08, -1.81, 11.86], [-10.1, 0.52, 12.12], [-8.08, 2.7, 13.43], [-8.08, -0.02, 13.76], [-8.08, -2.73, 14.18], [-10.11, 1.39, 14.61], [-6.07, -1.28, 14.92], [-8.11, 0.86, 16.33], [-8.14, -3.67, 16.44], [-6.08, -1.47, 17.88], [-8.06, 2.72, 18.1], [-12.11, 0.07, 18.82], [-8.08, -2.65, 18.8], [-10.11, 1.72, 19.16], [-6.07, 2.36, 7.43], [-4.04, 4.74, 7.65], [-4.04, -0.07, 9.0], [-6.06, 4.16, 9.41], [-6.06, 1.39, 9.77], [-4.04, 5.6, 10.26], [-4.04, 2.89, 10.4], [-4.04, -1.81, 11.86], [-6.06, 0.52, 12.12], [-4.04, 2.7, 13.43], [-4.04, -0.02, 13.76], [-6.06, 4.15, 14.18], [-6.06, 1.39, 14.62], [-4.03, 5.59, 14.96], [-4.0, 0.83, 16.24], [-6.04, 3.2, 16.45], [-4.01, 5.25, 18.0], [-3.96, 2.64, 18.07], [-8.1, -0.01, 18.9], [-6.09, 4.09, 18.84], [-5.96, 1.44, 19.09], [-2.02, 2.36, 7.43], [-14.14, -2.14, 7.65], [-2.02, 6.81, 9.0], [-2.02, 4.16, 9.41], [-2.02, 1.39, 9.77], [-14.14, -1.28, 10.26], [-14.14, -3.99, 10.4], [-2.02, 5.07, 11.86], [-2.02, 0.52, 12.12], [-14.14, -4.18, 13.43], [-2.02, 6.85, 13.76], [-2.02, 4.15, 14.18], [-2.02, 1.42, 14.58], [-14.14, -1.29, 14.97], [-14.14, -5.99, 16.19], [-2.02, 3.26, 16.47], [-14.1, -1.51, 18.1], [-14.17, -4.1, 18.01], [-3.98, -0.09, 18.64], [-1.97, 4.11, 19.1], [-1.87, 1.46, 19.09], [-12.13, -4.52, 7.43], [-10.1, -2.14, 7.65], [-12.12, -0.07, 9.0], [-12.12, -2.72, 9.41], [-12.12, -5.49, 9.77], [-10.1, -1.28, 10.26], [-10.1, -3.99, 10.4], [-12.12, -1.81, 11.86], [-14.14, 0.52, 12.12], [-10.1, -4.18, 13.43], [-12.12, -0.02, 13.76], [-12.12, -2.73, 14.18], [-12.11, -5.48, 14.59], [-10.1, -1.27, 15.0], [-12.14, 0.83, 16.31], [-12.1, -3.63, 16.48], [-10.15, -1.45, 18.13], [-10.16, -4.18, 18.11], [-2.06, 6.73, 18.5], [-12.1, -2.82, 19.05], [-12.38, -5.44, 19.11], [-7.66, 0.28, 32.89], [-8.18, 2.67, 32.41], [-7.16, 1.04, 30.41], [-5.9, 3.33, 29.88], [-8.34, 2.44, 28.33], [-7.94, -0.19, 27.78], [-6.07, 3.08, 25.91], [-7.2, 0.98, 25.52], [-9.04, 1.33, 23.64], [-7.84, 3.72, 23.17], [-7.5, 0.62, 21.41], [-6.21, 3.0, 21.32], [-10.55, 2.24, 32.89], [-9.04, -2.25, 32.41], [-8.03, -3.87, 30.41], [-6.76, -1.59, 29.88], [-9.2, -2.47, 28.33], [-10.83, 1.78, 27.78], [-6.93, -1.83, 25.91], [-8.09, -3.92, 25.51], [-10.0, -3.62, 23.64], [-8.7, -1.38, 23.09], [-10.18, 2.76, 21.77], [-7.05, -1.93, 20.91], [-14.3, -0.71, 32.89], [-12.8, -5.2, 32.41], [-13.8, 0.06, 30.41], [-10.51, -4.54, 29.88], [-12.96, -5.42, 28.33], [-14.58, -1.17, 27.78], [-10.68, -4.78, 25.91], [-13.86, -0.01, 25.47], [-13.76, -6.59, 23.62], [-12.47, -4.32, 22.94], [-14.0, -0.25, 21.57], [-10.55, -4.89, 21.0], [-11.42, -2.67, 32.89], [-11.93, -0.28, 32.41], [-10.91, -1.9, 30.41], [-9.65, 0.38, 29.88], [-12.09, -0.5, 28.33], [-11.69, -3.14, 27.78], [-9.82, 0.13, 25.91], [-10.99, -1.95, 25.48], [-12.82, -1.66, 23.55], [-11.59, 0.66, 23.18], [-11.23, -2.35, 21.27], [-10.05, -0.08, 21.22], [-3.91, 3.22, 32.89], [-4.43, 5.61, 32.41], [-3.41, 3.99, 30.41], [-2.14, 6.27, 29.88], [-4.59, 5.39, 28.33], [-4.19, 2.76, 27.78], [-2.31, 6.03, 25.91], [-3.44, 3.94, 25.54], [-5.29, 4.28, 23.69], [-2.1, -0.39, 23.04], [-3.64, 3.67, 21.47], [-2.34, 5.98, 20.94], [-1.03, 1.26, 32.89], [-1.54, 3.65, 32.41], [-14.67, -4.85, 30.41], [-13.4, -2.57, 29.88], [-1.7, 3.43, 28.33], [-1.3, 0.79, 27.78], [-13.57, -2.82, 25.91], [-14.71, -4.91, 25.49], [-2.48, 2.32, 23.65], [-15.35, -2.3, 23.06], [-0.83, 1.72, 21.66], [-13.83, -2.92, 20.9], [-4.78, -1.69, 32.89], [-5.29, 0.7, 32.41], [-4.28, -0.92, 30.41], [-3.01, 1.36, 29.88], [-5.45, 0.48, 28.33], [-5.06, -2.15, 27.78], [-3.18, 1.12, 25.91], [-4.34, -0.95, 25.49], [-6.25, -0.6, 23.61], [-5.0, 1.65, 23.27], [-4.51, -1.35, 20.7], [-3.51, 0.97, 21.26]], "relaxed_positions_A": [[-10.11, 2.36, 7.43], [-6.06, -2.14, 7.65], [-8.08, -0.07, 9.0], [-8.08, -2.72, 9.41], [-10.1, 1.39, 9.77], [-6.06, -1.28, 10.26], [-8.08, 2.89, 10.4], [-8.08, -1.81, 11.86], [-10.1, 0.52, 12.12], [-8.08, 2.7, 13.43], [-8.08, -0.02, 13.76], [-8.08, -2.73, 14.18], [-10.12, 1.44, 14.58], [-6.07, -1.26, 14.98], [-8.13, 0.88, 16.32], [-8.12, -3.63, 16.46], [-6.1, -1.43, 17.94], [-8.06, 2.74, 18.13], [-12.08, 0.18, 18.86], [-8.13, -2.57, 18.85], [-10.11, 1.82, 19.24], [-6.07, 2.36, 7.43], [-4.04, 4.74, 7.65], [-4.04, -0.07, 9.0], [-6.06, 4.16, 9.41], [-6.06, 1.39, 9.77], [-4.04, 5.6, 10.26], [-4.04, 2.89, 10.4], [-4.04, -1.81, 11.86], [-6.06, 0.52, 12.12], [-4.04, 2.7, 13.43], [-4.04, -0.02, 13.76], [-6.06, 4.15, 14.18], [-6.06, 1.42, 14.6], [-4.03, 5.6, 14.98], [-3.98, 0.87, 16.26], [-6.06, 3.21, 16.48], [-3.99, 5.26, 18.01], [-3.97, 2.65, 18.08], [-8.14, 0.06, 18.92], [-6.09, 4.15, 18.88], [-5.94, 1.44, 19.12], [-2.02, 2.36, 7.43], [-14.14, -2.14, 7.65], [-2.02, 6.81, 9.0], [-2.02, 4.16, 9.41], [-2.02, 1.39, 9.77], [-14.14, -1.28, 10.26], [-14.14, -3.99, 10.4], [-2.02, 5.07, 11.86], [-2.02, 0.52, 12.12], [-14.14, -4.18, 13.43], [-2.02, 6.85, 13.76], [-2.02, 4.15, 14.18], [-2.01, 1.45, 14.57], [-14.14, -1.26, 15.01], [-14.14, -5.99, 16.22], [-1.97, 3.28, 16.48], [-14.03, -1.46, 18.23], [-14.12, -4.06, 18.04], [-3.94, -0.08, 18.71], [-1.92, 4.15, 19.08], [-1.83, 1.54, 19.15], [-12.13, -4.52, 7.43], [-10.1, -2.14, 7.65], [-12.12, -0.07, 9.0], [-12.12, -2.72, 9.41], [-12.12, -5.49, 9.77], [-10.1, -1.28, 10.26], [-10.1, -3.99, 10.4], [-12.12, -1.81, 11.86], [-14.14, 0.52, 12.12], [-10.1, -4.18, 13.43], [-12.12, -0.02, 13.76], [-12.12, -2.73, 14.18], [-12.11, -5.44, 14.57], [-10.1, -1.25, 15.01], [-12.13, 0.87, 16.32], [-12.1, -3.63, 16.51], [-10.18, -1.38, 18.09], [-10.15, -4.12, 18.11], [-2.05, 6.73, 18.55], [-12.05, -2.74, 19.2], [-12.38, -5.41, 19.16], [-7.75, 0.15, 32.99], [-8.26, 2.54, 32.52], [-7.24, 0.92, 30.51], [-5.98, 3.2, 29.98], [-8.42, 2.32, 28.44], [-8.02, -0.31, 27.88], [-6.15, 2.96, 26.01], [-7.29, 0.85, 25.62], [-9.13, 1.18, 23.72], [-7.91, 3.59, 23.18], [-7.47, 0.55, 21.56], [-6.21, 2.97, 21.31], [-10.63, 2.12, 32.99], [-9.13, -2.37, 32.52], [-8.11, -3.99, 30.51], [-6.84, -1.71, 29.98], [-9.29, -2.59, 28.44], [-10.91, 1.65, 27.88], [-7.02, -1.96, 26.01], [-8.16, -4.06, 25.61], [-10.06, -3.76, 23.74], [-8.76, -1.5, 23.12], [-10.23, 2.67, 21.87], [-7.08, -1.99, 20.98], [-14.39, -0.83, 32.99], [-12.88, -5.32, 32.52], [-13.88, -0.06, 30.51], [-10.6, -4.66, 29.98], [-13.04, -5.54, 28.44], [-14.66, -1.3, 27.88], [-10.77, -4.91, 26.01], [-13.93, -0.14, 25.58], [-13.83, -6.7, 23.72], [-12.53, -4.44, 23.02], [-14.07, -0.31, 21.69], [-10.61, -4.97, 21.11], [-11.5, -2.8, 32.99], [-12.01, -0.41, 32.52], [-11.0, -2.03, 30.51], [-9.73, 0.25, 29.98], [-12.17, -0.63, 28.44], [-11.78, -3.26, 27.88], [-9.9, 0.01, 26.01], [-11.06, -2.09, 25.58], [-12.93, -1.8, 23.66], [-11.64, 0.5, 23.17], [-11.24, -2.4, 21.48], [-9.99, -0.15, 21.16], [-4.0, 3.1, 32.99], [-4.51, 5.49, 32.52], [-3.49, 3.87, 30.51], [-2.23, 6.15, 29.98], [-4.67, 5.27, 28.44], [-4.27, 2.63, 27.88], [-2.4, 5.9, 26.01], [-3.53, 3.81, 25.64], [-5.36, 4.13, 23.77], [-2.17, -0.5, 23.08], [-3.71, 3.65, 21.64], [-2.37, 5.89, 20.99], [-1.11, 1.14, 32.99], [-1.62, 3.52, 32.52], [-14.75, -4.98, 30.51], [-13.48, -2.69, 29.98], [-1.78, 3.3, 28.44], [-1.39, 0.67, 27.88], [-13.65, -2.94, 26.01], [-14.8, -5.04, 25.6], [-2.57, 2.19, 23.73], [-15.44, -2.4, 23.11], [-0.86, 1.65, 21.76], [-13.82, -2.97, 20.99], [-4.86, -1.81, 32.99], [-5.38, 0.58, 32.52], [-4.36, -1.05, 30.51], [-3.09, 1.24, 29.98], [-5.54, 0.36, 28.44], [-5.14, -2.28, 27.88], [-3.26, 0.99, 26.01], [-4.42, -1.09, 25.6], [-6.33, -0.75, 23.72], [-5.08, 1.54, 23.27], [-4.56, -1.38, 20.79], [-3.52, 0.97, 21.26]], "largest_force_eV_per_A": 0.064}, "notes_on_the_results": {"warnings": ["NbAs₂ has few states at its Fermi level, which its faces, strain or doping can therefore move, and it's calculated without spin–orbit coupling."]}, "run_times": ["structure search with the learned potential PET-MAD and D3 (168 atoms): 483 s on 16 vCPUs (AMD EPYC).", "r²SCAN+rVV10 relaxation of a slab in our DFT code, 7 runs (84 to 168 atoms): 130 to 1,975 s each on 16 vCPUs (Intel Xeon).", "r²SCAN+rVV10 single point of a slab in our DFT code, 3 runs (168 atoms): 759 to 853 s each on 60 vCPUs (Intel Xeon).", "r²SCAN+rVV10 single point of a slab in our DFT code, 4 runs (84 atoms): 228 to 392 s each on 16 vCPUs (AMD EPYC, Intel Xeon)."]}